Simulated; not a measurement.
{"formula": "BaAl2O4", "space_group": "P6_322", "property": "a calculation that gave no result", "of": {"calculation": "band gap's change with temperature"}, "method": {"name": "the non-adiabatic theory of Allen, Heine and Cardona, with r²SCAN's electrons and harmonic phonons from displaced atoms in a supercell", "program": "VASP 6.6.1, and our DFT code for the ground state and the response to a field"}, "notes": ["The remaining notes are on the crystal's structure and ground state.", "The gap in r²SCAN is typically 20 to 30% too narrow, by our tests."], "structure": {"cell": {"a": 5.203, "c": 8.894}, "sites": [["Ba", "2b", 0, 0, 0.25], ["Al", "4f", "1/3", "2/3", 0.0541], ["O", "2c", "1/3", "2/3", 0.25], ["O", "6g", 0.6463, 0, 0]], "relaxed_in": "r²SCAN", "starting_structure": "a calculated one from the Materials Project"}, "ground_state": {"method": "r²SCAN", "program": "our DFT code", "energy_above_hull_meV_per_atom": 0, "magnetic_order": "none"}, "notes_on_the_results": {"notes": ["In r²SCAN it has an imaginary phonon, of 7i meV, away from Γ, so there are no harmonic vibrations to average over. So soft a mode depends on the functional and the meshes, and needn't mean that the crystal distorts."]}, "run_times": {"this_calculation": ["Our DFT code, r²SCAN single point (14 atoms, 75 k-points): 5 s on 4 vCPUs (AMD EPYC).", "Our DFT code, r²SCAN DFPT permittivity and Born charges with their ground state (14 atoms, 75 k-points): 25 s on 16 vCPUs (AMD EPYC).", "The learned potential PET-OMAD, relaxation, and quasi-harmonic phonons in supercells (14-atom unit cell): 2.0 min on 4 vCPUs (Intel Xeon).", "The learned potential PET-MAD, relaxation, and quasi-harmonic phonons in supercells (14-atom unit cell): 1.8 min on 4 vCPUs (Intel Xeon)."]}}